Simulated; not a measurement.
{"reaction": "Sb(iPr)3 → SbH(iPr)2 + propene", "what": "β-Hydride elimination from iPr in triisopropylantimony, in the gas", "ligands": {"iPr": "isopropyl"}, "about": "Each species is calculated as one uncharged molecule in vacuum, in its lowest form found, whatever its form in a real solid, liquid or vapour. Molecules are chosen to fill series, and some have never been made.", "series": ["β-Hydride elimination from iPr in M(iPr)3, in the gas", "β-Hydride elimination from X in SbX3, in the gas"], "method": {"program": "The DFT code, in Gaussian basis sets, with all electrons and scalar relativity (X2C).", "structures": "Shapes, conformers and spins were searched with the learned potential OrbMol-v2. The lowest few of each spin were then relaxed in PBE0-D3(BJ), which also gave the harmonic vibrations. That used x2c-TZVPPall on C and H, and the energies' basis on other atoms.", "energies": "Single points on those structures, each with a search for lower electronic states, in x2c-TZVPPall (quadruple zeta from K on) with added diffuse functions, and with no counterpoise correction. Open shells are unrestricted, and so is a singlet where that lowers it. Each species has the spin that is lowest in ωB97M-V, which is the main method. ωB97M(2) is a double hybrid.", "CCSD(T)": "On restricted Hartree–Fock orbitals, in x2c-TZVPPall, plus MP2's change on going to x2c-QZVPPall with added diffuse functions. Hf to Hg instead have cc-pwCVTZ-PP and cc-pwCVQZ-PP, with core potentials. The valence is correlated, with any shells just under it, and the rest is frozen. It isn't extrapolated to a complete basis.", "thermal_terms": "An ideal gas at 1 bar, of rigid rotors with PBE0-D3(BJ)'s unscaled harmonic vibrations. The entropy of modes under about 100 cm⁻¹ is damped by Grimme's formula. Only one conformer counts, so entropies and free energies of floppy molecules are rough. All the methods share these terms, and the spin–orbit shift.", "charges_and_bond_orders": "Intrinsic charges and spin populations come from the DFT code's own form of intrinsic atomic orbitals, and bond orders are Wiberg–Mayer indices in similar orbitals.", "spin_orbit_coupling": "Its shift is that of self-consistent two-component PBE0, in a triple-zeta basis with spin–orbit core potentials on heavy atoms. A light degenerate radical has its first-order lowering instead, and a free F, Cl or Br atom has its hydride's shift plus that lowering (an atom's from the DFT code's built-in PBE atom)."}, "check_against_measurements": "This kind of step is unchecked, as the check had no such case. On 16 measured enthalpies of reductive elimination (of H2, CH4, SiH4 or a halogen, mostly from groups 13 and 14), ωB97M-V is off by a mean of 11 kJ/mol (3.7%), and passes the marks that were set beforehand.", "check_of_the_search": "Of 139 random reactions that were searched again, with 2.5 times the effort and other random starts, 0 of 263 species and 2 of 32 saddles came out over 4 kJ/mol lower. The largest fall in a barrier was 41 kJ/mol (13%). The reaction enthalpies moved by a mean of 0.1 kJ/mol (0.04%). That leaves out 1 whose repeat hadn't ended.", "products_less_reactants": {"enthalpy_at_298_K_kJ_per_mol": {"ωB97M-V": 91.1, "PBE0-D3(BJ)": 101.1, "r²SCAN-D4": 91.6, "ωB97M(2)": 94.8, "CCSD(T)": 93.4}, "agreement": "The 5 values agree on its sign. They span 10 kJ/mol, or 11% of ωB97M-V's.", "its_parts_kJ_per_mol": {"ωB97M-V electronic energy": 108.1, "spin–orbit shift": 0.0, "PBE0-D3(BJ) zero-point energy": -18.2, "heating to 298 K": 1.2}, "PBE0-D3(BJ)_entropy_at_298_K_J_per_mol_K": 183, "ωB97M-V_Gibbs_energy_at_1_bar_kJ_per_mol": {"298 K": 36, "500 K": -2, "700 K": -39}, "D3(BJ)_dispersion's_part_of_PBE0's_value_kJ_per_mol": 20.9}, "barrier": {"path": "One step, in the reactant's spin, in which a hydrogen moves from the ligand's β carbon to the centre, through a four-membered ring. No other mechanism was searched, and one may be faster.", "no_result": "In 32 tries the learned potential OrbMol-v2 found no saddle point that joins these reactants and products. That doesn't show that there is none."}, "species": [{"species": "Sb(iPr)3", "name": "triisopropylantimony", "formula": "C9H21Sb", "spin": "singlet", "starts_relaxed": {"by the learned potential": 32, "by DFT, until clearly higher": 2}, "in_PBE0-D3(BJ)": {"bonds_to_the_centre": [{"ligand": "iPr", "count": 3, "distances_Å": {"Sb–C": 2.191}, "bond_order": 0.9, "relaxed_force_constant_N_per_m": 183, "ligand's_intrinsic_charge_e": -0.21}], "angles_degrees": {"C–Sb–C": [95, 97, 98]}, "centre's_charge_e": {"intrinsic": 0.62, "Bader": 0.98}, "dipole_moment_D": 1.07, "highest_filled_level_eV": -6.08, "orbital_gap_eV": 5.87, "zero_point_energy_kJ_per_mol": 735.8, "entropy_at_298_K_J_per_mol_K": 514, "strongest_harmonic_infrared_bands_[cm⁻¹,km/mol]": [[1179, 26], [3022, 321], [3086, 72], [3090, 80], [3117, 111]], "atoms_Å": "Sb 0.000 0.000 0.000; C 1.649 1.267 2.298; C 1.631 1.238 0.780; C 2.957 0.732 0.235; H 2.512 1.838 2.659; H 1.735 0.260 2.716; H 0.754 1.726 2.720; H 1.439 2.246 0.399; H 3.166 -0.280 0.592; H 3.782 1.373 0.565; H 2.980 0.701 -0.856; C -1.795 0.911 -2.318; C -0.493 1.333 -1.660; C 0.646 1.381 -2.664; H -2.034 1.571 -3.159; H -2.639 0.943 -1.627; H -1.730 -0.106 -2.713; H -0.614 2.322 -1.211; H 0.864 0.390 -3.073; H 1.566 1.771 -2.226; H 0.385 2.029 -3.508; C -1.853 2.162 1.306; C -1.544 0.679 1.397; C -2.797 -0.173 1.274; H -2.550 2.461 2.097; H -2.326 2.413 0.353; H -0.959 2.781 1.403; H -1.084 0.471 2.368; H -2.579 -1.237 1.385; H -3.285 -0.039 0.305; H -3.528 0.100 2.043"}}, {"species": "SbH(iPr)2", "name": "hydridodiisopropylantimony", "formula": "C6H15Sb", "spin": "singlet", "starts_relaxed": {"by the learned potential": 32, "by DFT, until clearly higher": 3}, "in_PBE0-D3(BJ)": {"bonds_to_the_centre": [{"ligand": "H", "count": 1, "distances_Å": {"Sb–H": 1.717}, "bond_order": 0.96, "relaxed_force_constant_N_per_m": 217, "ligand's_intrinsic_charge_e": -0.12}, {"ligand": "iPr", "count": 2, "distances_Å": {"Sb–C": 2.182}, "bond_order": 0.91, "relaxed_force_constant_N_per_m": 186, "ligand's_intrinsic_charge_e": -0.19}], "angles_degrees": {"C–Sb–C": [98], "C–Sb–H": [93, 94]}, "centre's_charge_e": {"intrinsic": 0.51, "Bader": 0.97}, "dipole_moment_D": 1.11, "highest_filled_level_eV": -6.39, "orbital_gap_eV": 6.08, "zero_point_energy_kJ_per_mol": 508.2, "entropy_at_298_K_J_per_mol_K": 433, "strongest_harmonic_infrared_bands_[cm⁻¹,km/mol]": [[1496, 34], [1919, 169], [3022, 193], [3090, 86], [3111, 72]], "atoms_Å": "Sb 0.000 0.000 0.000; H 0.770 1.462 0.470; C -2.258 0.046 -2.048; C -1.083 0.924 -1.654; C -0.138 1.165 -2.818; H -2.810 0.489 -2.884; H -2.964 -0.094 -1.226; H -1.924 -0.944 -2.371; H -1.449 1.882 -1.280; H 0.285 0.228 -3.190; H 0.693 1.818 -2.542; H -0.667 1.638 -3.653; C -0.935 -0.077 2.890; C -1.551 0.194 1.526; C -2.275 1.526 1.493; H -1.703 -0.060 3.672; H -0.195 0.685 3.146; H -0.440 -1.049 2.934; H -2.256 -0.610 1.290; H -2.778 1.703 0.541; H -1.582 2.354 1.663; H -3.038 1.568 2.279"}}, {"species": "propene", "name": "propene", "formula": "C3H6", "smiles": "C=CC", "spin": "singlet"}], "run_times": ["search over shapes, conformers and spins, with the learned potential OrbMol-v2, 3 runs (9 to 31 atoms): 18 to 295 s each on 4 vCPUs (AMD EPYC).", "PBE0-D3(BJ) relaxations and vibrations, in the DFT code (31 atoms): 295 s on 16 vCPUs (AMD EPYC).", "single points in four functionals, with PBE0's charges and bond orders, in the DFT code (31 atoms): 152 s on 16 vCPUs (AMD EPYC).", "PBE0-D3(BJ) relaxations and vibrations, in the DFT code (22 atoms): 322 s on 8 vCPUs (AMD EPYC).", "single points in four functionals, with PBE0's charges and bond orders, in the DFT code (22 atoms): 163 s on 8 vCPUs (AMD EPYC).", "PBE0-D3(BJ) relaxations and vibrations, in the DFT code (9 atoms): 12 s on 4 vCPUs (AMD EPYC).", "single points in four functionals, with PBE0's charges and bond orders, in the DFT code (9 atoms): 27 s on 4 vCPUs (AMD EPYC).", "PBE0 single points without and with spin–orbit coupling, in the DFT code, 2 runs (22 to 31 atoms): 16 to 26 s each on 8 vCPUs (AMD EPYC).", "CCSD(T) in a triple-zeta basis, and MP2 in a quadruple-zeta one, in the DFT code (31 atoms): 42 s on one H200.", "CCSD(T) in a triple-zeta basis, and MP2 in a quadruple-zeta one, in the DFT code (22 atoms): 299 s on 32 vCPUs (AMD EPYC).", "PBE0 single points without and with spin–orbit coupling, in the DFT code (9 atoms): 4 s on 4 vCPUs (AMD EPYC).", "CCSD(T) in a triple-zeta basis, and MP2 in a quadruple-zeta one, in the DFT code (9 atoms): 7 s on 8 vCPUs (AMD EPYC).", "search for the saddle point, with the learned potential OrbMol-v2 (31 atoms): 1,289 s on 4 vCPUs (AMD EPYC)."]}